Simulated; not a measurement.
{"formula": "CuCdCr4O8", "space_group": "I-4m2", "property": "effective masses", "method": {"name": "r²SCAN+U without spin–orbit coupling or phonons, as the bare bands' conductivity masses, averaged over each edge's carriers at 300 K", "program": "The DFT code and BoltzTraP2 26.3.1"}, "notes": ["A carrier's mass is the harmonic mean over directions.", "The distance to the next band is the least at one k-point, among the states within 0.1 eV of the edge.", "The moments are held in their order, which a real crystal may have lost at 300 K. Another order, even of nearly the same energy, can halve or double a heavy mass.", "These masses can depend strongly on the U, and with the same U two codes differed by a quarter in one of our tests. Real carriers in such a crystal may hop as small polarons, which are left out.", "The remaining notes are on the crystal's structure and ground state.", "r²SCAN binds monovalent Cu in oxides too weakly against divalent Cu and the metal, by about 0.1 eV for each Cu atom in our test against measurement. So it makes Cu₂O unstable against CuO and Cu, though the real one is stable.", "r²SCAN+U can choose the wrong magnetic order, or give one to a crystal that really has none."], "caution": "Some of these results are doubtful; see the notes after them.", "values": {"electron_mass_mₑ": 22, "electron_masses_by_direction_mₑ": {"in the ab plane": 23, "along c": 21}, "electron_density_of_states_mass_mₑ": 9.7, "effective_density_of_conduction_states_at_300_K_per_cm3": 7.6e+20, "distance_to_the_next_conduction_band_of_its_spin_eV": 2.43, "hole_mass_mₑ": 7.6, "hole_masses_by_direction_mₑ": {"in the ab plane": 5.7, "along c": 23}, "hole_density_of_states_mass_mₑ": 9.9, "effective_density_of_valence_states_at_300_K_per_cm3": 7.9e+20, "distance_to_the_next_valence_band_of_its_spin_eV": 0.0}, "structure": {"cell": {"a": 6.077, "c": 8.196}, "sites": [["Cu", "2a", 0, 0, 0], ["Cd", "2c", 0, 0.5, 0.25], ["Cr", "8i", 0.2515, 0, 0.3745], ["O", "8i", 0.2075, 0, 0.6119], ["O", "8i", 0.2823, 0, 0.1268]], "relaxed_in": "r²SCAN+U (U = 1 eV on Cr)", "starting_structure": "a calculated one from the Alexandria database"}, "ground_state": {"method": "r²SCAN+U", "program": "dft", "energy_above_hull_meV_per_atom": 22, "magnetic_order": "antiferromagnetic"}, "notes_on_the_results": {"notes": ["The gap of these bands, 0.50 eV, is well under HSE06's, 2.21, but HSE06 can overstate the gaps of such compounds, so either may be the nearer.", "The real crystal may be a metal, without these band edges.", "The magnetic cell is twice as large as the crystal's primitive cell. That folds the bands, so the next band can be the same one, brought from another wavevector.", "The remaining notes are on the crystal's structure and ground state.", "The crystal's relaxation began in space group F-43m with 14 atoms in the primitive cell, and didn't keep that symmetry.", "The crystal has moments on Cu, which has no U, and in our tests on such compounds the gap in r²SCAN+U was typically a third of HSE06's."], "on_the_method": {"known_error": "We have no test on magnets or on bands as narrow as its electrons' and holes', whose masses depend strongly on the functional and the U, and whose real carriers often hop as small polarons."}}, "run_times": {"this_property": ["r²SCAN+U single point with band energies, 5 runs (28 atoms, 216 k-points, spin-polarised): from 52 s (bands at 30 k-points) to 4.6 min (bands at 320 k-points) on 16 vCPUs (Intel Xeon), summing to 14 min.", "BoltzTraP2, band interpolation and Boltzmann transport (28 atoms, 18 bands, 296 irreducible k-points): 6 s on 4 vCPUs (AMD EPYC).", "Together these used 3.8 vCPU-hours."]}}